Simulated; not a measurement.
{"formula": "Tb5Rh4Ge10", "space_group": "P4/mbm", "property": "orbital make-up of the electronic states", "method": {"name": "r²SCAN, with Löwdin's projections of the states", "program": "our DFT code", "known_error": "In our tests on 61 crystals, our DFT code and VASP agreed within 0.05 eV on a centre and 1 point on a share nine times in ten, but another choice of orbitals often changes a share by 10 to 60% of itself, and typically moves a centre by 0.1 eV, or by 0.3 for an early metal's d and 0.7 for a metal's p."}, "notes": ["Our DFT code projects the states on free atoms' orbitals, made orthogonal by Löwdin's method, and our own script averages over energy, so counts and shares are approximate.", "A shell's centre is the mean energy of the middle 80% of its filled states, over all its element's atoms, and its marks are the means around their 10% and 90% points. Its count includes its share of the bonds, so a formally empty shell has one too.", "Energies are from the Fermi level, and states are counted down to −12 eV, or −17 for Tb 5d, Ge 4s and Ge 4p. A shell may have gaps between its marks, so its centre is a mean and needn't be a level. Weight in a distant band can pull a mark far out, and the centre too.", "Densities of states are of both spins, and are converged to about 5%, except beside narrow peaks and in dips. Those at the Fermi level are averaged over about 0.1 eV, so beside a steep edge they take in its tail.", "The rest of the states lies in shells that aren't named, such as most elements' outer s, or in no orbital, as between the atoms. Most metals' empty p shells aren't projected on, so their neighbours' counts and shares take in part of that weight.", "The d shell of Tb is wide enough to take in part of the neighbours' states, so its weight in the filled states and at the Fermi level can be too high.", "The remaining notes are on the crystal's structure and ground state.", "Tb is calculated as trivalent, with its 4f electrons held in the core, so their moment and levels are left out. Its PAW file is pslibrary's, regenerated with an added f projector that was set by agreement with VASP."], "values": {"filled_shells": {"Tb 5d": {"electrons_per_atom": 2.2, "centre_eV": -2.77, "lower_mark_eV": -8.5, "upper_mark_eV": -0.5}, "Rh 4d": {"electrons_per_atom": 8.3, "centre_eV": -3.01, "lower_mark_eV": -4.9, "upper_mark_eV": -1.2}, "Ge 4s": {"electrons_per_atom": 1.4, "centre_eV": -8.79, "lower_mark_eV": -10.7, "upper_mark_eV": -4.1}, "Ge 4p": {"electrons_per_atom": 2.7, "centre_eV": -3.12, "lower_mark_eV": -6.7, "upper_mark_eV": -0.8}}, "states_at_the_fermi_level_per_eV_per_atom": 0.35, "mean_states_per_eV_per_atom_in_ranges_from_the_fermi_level": {"−1.5 to 0 eV": 0.57, "−0.3 to 0 eV": 0.38, "0 to 0.3 eV": 0.36, "0 to 1.5 eV": 0.29}, "shares_at_the_fermi_level_percent": {"Ge 4p": 36, "Tb 5d": 32, "Rh 4d": 23, "Ge 4s": 4, "the rest": 5}, "states_at_the_fermi_level_per_eV_per_atom_of_its_element": {"Tb 5d": 0.42, "Rh 4d": 0.38, "Ge 4s": 0.029, "Ge 4p": 0.24}}, "structure": {"cell": {"a": 12.988, "c": 4.297}, "sites": [["Tb", "2a", 0, 0, 0], ["Tb", "4h", 0.1127, 0.6127, 0.5], ["Tb", "4h", 0.325, 0.825, 0.5], ["Rh", "8i", 0.0217, 0.2447, 0], ["Ge", "4g", 0.4329, 0.9329, 0], ["Ge", "8i", 0.1612, 0.7989, 0], ["Ge", "8j", 0.0019, 0.1591, 0.5]], "relaxed_in": "r²SCAN", "starting_structure": "a calculated one from the Materials Project"}, "ground_state": {"method": "r²SCAN", "program": "our DFT code", "energy_above_hull_meV_per_atom": 4, "magnetic_order_without_4f_moments": "none"}, "notes_on_the_results": {"notes": ["Within 1.5 eV of the Fermi level the density of states, per eV and atom and averaged over about 0.1 eV, is highest (0.80) at −1.45 eV. Within 1.5 eV of the Fermi level it is lowest (0.22) at +1.30 eV."]}, "run_times": {"this_property": ["Our DFT code, r²SCAN single point with density of states (38 atoms, 72 k-points, 375-point k-mesh for the density of states): 1.9 min on 16 vCPUs (AMD EPYC)."]}}